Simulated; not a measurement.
{"formula": "Ga2PoSe2", "space_group": "I4_1md", "property": "refractive index and optical absorption", "method": {"name": "r²SCAN with spin–orbit coupling, by independent particles, with the shift that would give HSE06's gap without the coupling, and without excitons, local fields or phonons", "program": "dft", "known_error": "In our tests it missed 15 measured gaps of compounds of Tl, Pb or Bi by 0.4 eV on average, mostly too low, and eight refractive indices were 4% too high."}, "notes": ["Each transition is smeared by 0.1 eV, which limits how well an onset is placed.", "The remaining notes are on the crystal's structure and ground state.", "Nearly all the compounds of Po from which the hull is built are copies of like elements' compounds, so a missing competing phase is likelier than usual.", "Without spin–orbit coupling, the gap in r²SCAN+rVV10 of a compound of Pb, Bi or Po can be far wider than the real one, as it is in PbTe and Bi₂Te₃.", "With spin–orbit coupling a gap in r²SCAN+rVV10 is usually too narrow, so it needn't be nearer the real one than the gap without."], "caution": "Some of these results are doubtful; see the notes after them.", "structure": {"cell": {"a": 7.372, "c": 10.564}, "sites": [["Ga", "8b", 0, 0.2228, 0], ["Po", "4a", 0, 0, 0.5886], ["Se", "8b", 0, 0.2519, 0.228]], "relaxed_in": "r²SCAN+rVV10", "starting_structure": "a guess, made by putting other elements into another crystal's structure, with its cell estimated from like compounds, by learned potentials and a fit to DFT's volumes"}, "values": {"refractive_index_at_long_wavelengths": 2.76, "electronic_permittivity": 7.64, "refractive_index_at_589_nm": 3.28, "refractive_index_at_589_nm_by_polarisation": {"across c": 3.33, "along c": 3.17}, "birefringence_at_long_wavelengths": 0.023, "birefringence_at_589_nm": 0.16, "abbe_number": null, "onset_of_direct_absorption_at_1_per_μm_eV": 1.89, "onset_above_band_gap_eV": 0.15, "onset_of_direct_absorption_at_10_per_μm_eV": 2.41, "direct_absorption_at_589_nm_per_μm": 3.0, "efficiency_of_an_ideal_solar_cell_0.5_μm_thick_by_direct_absorption_percent": 24.0}, "ground_state": {"method": "r²SCAN+rVV10", "program": "dft", "energy_above_hull_meV_per_atom": 0, "magnetic_order": "none"}, "notes_on_the_results": {"notes": ["Every transition is moved up by 0.35 eV, which without the coupling would make the least direct gap 2.26 eV, as in HSE06. The coupling narrows r²SCAN's least direct gap by 0.52 eV, to 1.39 eV, which the shift makes 1.75 eV. The band gap is taken as 1.75 eV too, since the change in r²SCAN's would leave the one in HSE06 at 1.76 eV, above that direct gap.", "Some polarisation reaches 1 per μm at 1.83 eV, and at 2.04 eV all of them do, a spread of 0.21 eV. By axis, it is first reached at 1.83 eV across c and 2.04 eV along c.", "Up to 9 eV, the mean ε₂, smoothed by 0.1 eV, has peaks of 9.9 at 4.5 eV and 10 at 5.8 eV.", "Light of 589 nm lies above the direct gap, so the index there is the real part of a complex one, which we haven't tested and which can change fast with the wavelength. The mean index rises by 0.2075 from 656 to 486 nm, for an Abbe number of 11.0, which doesn't count, since the crystal absorbs at or near those wavelengths.", "Sunlight (AM1.5G) offers 21.2 mA/cm² above the band gap of 1.75 eV, of which a film 500 nm thick on a mirror, with no reflection at its front, absorbs 18.0. With only the radiative loss of a perfect absorber with that gap, a film's efficiency would be 24.0%.", "Without the coupling, by the same functional and shift, absorption would reach 1 per μm at 2.29 eV, which is 0.16 eV above its band gap of 2.13 eV; the index at 589 nm would be 3.09; a film's efficiency would be 15.3%."]}, "run_times": {"this_property": ["r²SCAN single point, 2 runs (10 atoms): 6 s (3×3×3 k-mesh) and 11 s (5×5×5 k-mesh) on 4 vCPUs (AMD EPYC).", "r²SCAN single point with band energies, 2 runs (10 atoms, 3×3×3 k-mesh): 14 s (bands at 18 k-points) and 21 s (bands at 43 k-points) on 4 vCPUs (AMD EPYC).", "HSE06 single point with band energies (10 atoms, 3×3×3 k-mesh, bands at 3 k-points): 43 s on 16 vCPUs (Intel Xeon).", "r²SCAN+SOC single point with band energies (10 atoms, 3×3×3 k-mesh, with a search for the band edges over many further k-points): 3.5 min on 16 vCPUs (Intel Xeon).", "r²SCAN+SOC single point with independent-particle optics (10 atoms, 75 k-points, 4,800-point k-mesh for the optics, 104 empty bands): 18 min on 32 vCPUs (AMD EPYC).", "r²SCAN single point with independent-particle optics (10 atoms, 75 k-points, 4,800-point k-mesh for the optics, 52 empty bands): 4.0 min on 16 vCPUs (AMD EPYC).", "r²SCAN single point with independent-particle optics (10 atoms, 75 k-points, 52 empty bands, k·p interpolation between the k-points): 6.7 min on 4 vCPUs (Intel Xeon).", "Together these used 13 vCPU-hours."]}}